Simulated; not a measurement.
{"material": "amorphous SiO₂/largely crystalline HfO₂ with an oxide layer of 50% Po and 50% Ta", "family": "dipole layers between amorphous silica and largely crystalline hafnia", "design": {"dopant": "Po", "codopant": "Ta", "share": 50}, "added_cations_1e14_per_cm2": {"Po": 3.63, "Ta": 3.63}, "method": "Learned potentials made this structure. NEP89 quenched the two films, and PET-MAD relaxed them, and then, with every mass set to 25 u, melted the middle of the stack at 5000 K, held it at 3200 K for 4.5 ps, cooled it to 1400 K in 9 ps and then to 100 K, and relaxed it. r²SCAN at 500 eV (PAW, Γ point, dipole correction) then relaxed it for up to 12 steps, towards 0.12 eV/Å. Atoms tagged 0 stayed where the potentials put them, and those tagged 2 moved as one body. The undoped stacks' and crystalline oxides' values were calculated beforehand in the DFT code, with the same PAW files. A threshold shift is the vacuum step of a blank, which is the same stack with a layer of HfO₂, less this stack's.", "check_against_measurements": "This method missed its check: for six elements, differences between mean shifts were 0.32 V off, where 0.25 was allowed and predicting no change gives 0.44. That supports a large change's direction, and not its size. The other quantities are unchecked. No measured shift was compared for Po.", "limits": "There is no silicon channel, gate metal or fixed charge, and the layer was put at the interface by hand. The potentials have no explicit long-range electrostatics. PET-MAD's energies favour large dipoles more than r²SCAN's do, so it probably exaggerates differences between layers. The slab's free faces can set its gap. The melt's height is fixed by an assumed volume for each oxide, which the added thickness mostly repeats.", "note": "This is one small glass. Its step scatters from glass to glass by 0.6 to 1.2 V, depending on the layer, so only the mean of many is a prediction. A state's shares are as the DFT code divides it among the atoms, and another division would give other shares.", "zero_of_the_shifts": "The blank only adds HfO₂ to HfO₂, which should shift nothing, yet its vacuum step lies 0.26 ± 0.05 V from that of the stack with no layer, for an unknown cause. So the zero of these shifts is unsure by about that much, and those from the blank were mostly more negative than the measured ones.", "threshold_shift_of_all_cells_V": {"mean": -0.796, "standard_error": 0.076, "cells": 125, "mean_from_the_stack_with_no_layer": -0.512}, "r2SCAN": {"vacuum_step_hafnia_less_silica_eV": -1.14, "slab_gap_eV": 2.998, "highest_filled_state_shares": {"O": 0.96, "Si": 0.0, "Hf": 0.03, "Po": 0.0, "Ta": 0.01}, "lowest_empty_state_shares": {"O": 0.45, "Si": 0.0, "Hf": 0.02, "Po": 0.48, "Ta": 0.04}, "threshold_shift_V": 0.049, "largest_force_left_eV_per_angstrom": 1.111, "dopants": {"Po": {"effective_coordination_number": 3.74, "oxygen_bond_angstrom": 2.086, "share_of_its_oxygens_on_Si": 0.21, "share_of_its_oxygens_on_Hf": 0.43}, "Ta": {"effective_coordination_number": 4.79, "oxygen_bond_angstrom": 1.932, "share_of_its_oxygens_on_Si": 0.06, "share_of_its_oxygens_on_Hf": 0.72}}, "Si_O_Si_bridges": 45, "oxygens_on_one_Si": 6, "O_O_bonds": 0}, "structure_from_the_learned_potentials": {"cell_angstrom": [10.5, 10.5, 30.0], "elements": "O O O Si O O Si Si O O O O O O Si O O Si Si O O O Si O O Si Si Si Si O O O Si Si O O O O O O O O O Si O Si O O O O O O Si Si Si O Si O Si O Si O O Si O Si Si O O O O O O O Hf Hf O O O Hf O O O Hf O Hf Hf O O O O Hf O Hf O O Hf O Hf O Hf O O Hf O Hf O O O O O O Hf O O O O Hf Hf Hf O O O O O Hf O Hf O O O Hf Hf Hf O O Hf O Hf O O O O O Po O O O O O Ta Po O Po Ta O O Po Ta O O O O O O Ta O O O O", "tags": "01010100010011000111100111110000001010000111001100110011100000001111001121211112211112222111111121111222212212222111221122211112121121122122112111111111111111111111111111", "positions_angstrom": [[1.491, 1.993, 8.947], [2.272, 4.117, 10.356], [9.067, 2.102, 5.441], [4.862, 9.1, 11.795], [9.126, 8.83, 7.598], [7.526, 5.299, 18.407], [10.117, 4.784, 8.322], [3.852, 3.66, 6.61], [1.049, 8.034, 7.665], [4.936, 8.518, 10.303], [8.272, 7.332, 5.598], [5.706, 0.946, 8.168], [7.125, 2.201, 9.837], [0.245, 10.164, 9.203], [5.2, 6.271, 7.224], [8.322, 10.027, 5.403], [3.523, 3.583, 8.17], [0.43, 1.114, 9.908], [1.017, 2.019, 12.747], [0.517, 3.478, 12.196], [8.87, 9.11, 11.915], [2.605, 4.09, 5.697], [10.39, 8.672, 8.601], [0.933, 0.959, 11.475], [6.338, 9.511, 12.291], [8.251, 2.363, 11.015], [7.673, 10.085, 11.545], [0.862, 4.519, 11.024], [1.323, 4.971, 6.072], [8.034, 4.657, 5.795], [4.728, 7.453, 6.218], [4.507, 6.543, 8.672], [7.152, 0.854, 8.919], [3.943, 8.838, 6.514], [2.506, 7.673, 10.246], [4.949, 4.838, 6.52], [10.196, 4.679, 9.91], [9.481, 3.463, 7.618], [6.614, 1.457, 5.722], [8.233, 0.871, 7.7], [0.058, 4.29, 5.332], [7.412, 10.101, 9.922], [2.656, 2.071, 12.901], [3.825, 7.878, 9.318], [1.112, 4.947, 7.7], [1.286, 8.006, 6.053], [9.587, 1.974, 10.113], [3.769, 2.051, 10.406], [4.82, 10.1, 6.088], [6.773, 6.34, 7.485], [8.188, 3.727, 11.819], [10.388, 7.679, 9.892], [9.26, 3.594, 6.001], [5.319, 1.043, 6.577], [2.778, 2.9, 9.415], [0.763, 8.336, 12.318], [3.86, 1.54, 11.933], [9.29, 6.03, 7.683], [9.034, 8.709, 5.974], [0.013, 8.662, 5.324], [8.076, 6.075, 6.602], [2.578, 8.879, 5.664], [1.52, 6.485, 5.575], [8.101, 0.973, 6.077], [3.91, 10.415, 11.92], [1.073, 7.463, 10.992], [9.771, 8.38, 13.048], [4.167, 4.134, 14.786], [3.565, 8.89, 8.093], [4.25, 2.17, 6.181], [2.15, 5.842, 16.035], [8.014, 1.086, 12.032], [6.927, 5.452, 23.969], [0.12, 9.194, 18.434], [4.215, 5.69, 24.069], [4.484, 9.131, 20.256], [3.165, 9.602, 18.957], [3.842, 1.07, 15.37], [0.151, 1.861, 18.78], [4.331, 1.787, 24.108], [8.239, 0.338, 24.111], [2.894, 1.987, 18.88], [2.225, 4.057, 20.699], [8.816, 2.275, 20.014], [5.076, 0.716, 20.427], [6.996, 7.38, 23.283], [1.432, 3.646, 22.5], [5.293, 7.402, 24.502], [0.012, 3.57, 24.088], [8.459, 7.482, 19.627], [9.905, 9.201, 14.4], [1.525, 0.224, 18.727], [5.572, 0.962, 17.776], [10.36, 1.964, 16.156], [8.258, 1.422, 21.769], [10.106, 7.209, 16.36], [9.589, 9.16, 23.904], [0.249, 5.436, 18.359], [3.803, 5.436, 20.373], [10.11, 4.762, 14.842], [3.988, 5.261, 16.68], [8.055, 8.138, 24.676], [8.342, 6.262, 22.138], [9.205, 5.189, 23.663], [5.722, 2.036, 22.676], [1.266, 3.65, 18.879], [2.745, 2.196, 23.027], [4.925, 5.477, 22.254], [0.89, 10.293, 20.645], [2.36, 5.102, 23.506], [3.009, 0.079, 24.268], [8.514, 9.093, 22.194], [6.417, 3.958, 22.521], [5.02, 3.608, 20.265], [3.391, 9.631, 21.941], [7.757, 3.996, 20.996], [10.288, 6.849, 24.149], [4.204, 9.016, 23.738], [10.411, 9.211, 16.361], [7.329, 0.035, 17.925], [4.662, 3.737, 24.583], [5.523, 0.097, 24.229], [8.05, 3.377, 23.567], [5.431, 6.696, 17.118], [2.712, 6.788, 21.228], [9.336, 5.723, 20.404], [1.979, 8.698, 16.008], [9.416, 1.881, 23.445], [0.096, 7.288, 20.898], [0.237, 0.432, 24.056], [6.257, 9.214, 19.206], [6.713, 7.288, 18.704], [6.859, 0.197, 22.603], [9.768, 9.004, 20.31], [9.055, 6.917, 13.287], [2.908, 7.43, 23.964], [1.718, 0.3, 22.535], [5.068, 7.051, 19.862], [1.324, 6.907, 22.757], [5.829, 8.851, 22.335], [0.362, 1.945, 21.975], [0.053, 5.171, 22.122], [0.866, 8.876, 22.872], [10.074, 3.846, 20.028], [3.275, 9.566, 14.812], [0.315, 1.754, 14.163], [1.092, 5.978, 11.643], [8.878, 3.256, 16.684], [5.14, 2.077, 12.819], [4.364, 6.663, 14.967], [7.204, 3.905, 17.179], [4.353, 5.864, 13.115], [7.389, 8.508, 17.061], [8.393, 4.999, 13.705], [4.944, 2.41, 14.699], [5.088, 9.214, 15.654], [6.59, 2.546, 15.417], [6.366, 7.551, 15.449], [4.792, 2.061, 19.147], [1.082, 3.471, 16.802], [8.525, 0.145, 19.524], [6.296, 5.977, 13.007], [7.233, 5.289, 15.649], [4.184, 8.006, 12.786], [8.977, 0.333, 16.615], [0.395, 5.526, 16.445], [1.104, 0.465, 16.695], [7.364, 2.439, 18.626], [3.11, 5.051, 18.46], [5.197, 3.706, 17.353]]}, "structure_after_r2SCAN": {"cell_angstrom": [10.5, 10.5, 30.0], "elements": "O O O Si O O Si Si O O O O O O Si O O Si Si O O O Si O O Si Si Si Si O O O Si Si O O O O O O O O O Si O Si O O O O O O Si Si Si O Si O Si O Si O O Si O Si Si O O O O O O O Hf Hf O O O Hf O O O Hf O Hf Hf O O O O Hf O Hf O O Hf O Hf O Hf O O Hf O Hf O O O O O O Hf O O O O Hf Hf Hf O O O O O Hf O Hf O O O Hf Hf Hf O O Hf O Hf O O O O O Po O O O O O Ta Po O Po Ta O O Po Ta O O O O O O Ta O O O O", "tags": "01010100010011000111100111110000001010000111001100110011100000001111001121211112211112222111111121111222212212222111221122211112121121122122112111111111111111111111111111", "positions_angstrom": [[1.491, 1.993, 8.947], [2.28, 4.162, 10.312], [9.067, 2.102, 5.441], [4.92, 9.161, 11.798], [9.126, 8.83, 7.598], [7.713, 5.122, 18.02], [10.117, 4.784, 8.322], [3.852, 3.66, 6.61], [1.049, 8.034, 7.665], [4.924, 8.572, 10.3], [8.272, 7.332, 5.598], [5.706, 0.946, 8.168], [7.156, 2.22, 9.8], [0.296, 10.141, 9.178], [5.2, 6.271, 7.224], [8.322, 10.027, 5.403], [3.523, 3.583, 8.17], [0.473, 1.072, 9.906], [1.182, 1.99, 12.664], [0.571, 3.397, 12.108], [9.059, 9.326, 11.761], [2.605, 4.09, 5.697], [10.39, 8.672, 8.601], [1.072, 0.91, 11.427], [6.46, 9.36, 12.298], [8.264, 2.334, 10.995], [7.694, 10.099, 11.522], [0.867, 4.504, 10.994], [1.323, 4.971, 6.072], [8.034, 4.657, 5.795], [4.728, 7.453, 6.218], [4.507, 6.543, 8.672], [7.152, 0.854, 8.919], [3.943, 8.838, 6.514], [2.534, 7.597, 10.217], [4.949, 4.838, 6.52], [10.179, 4.66, 9.904], [9.481, 3.463, 7.618], [6.614, 1.457, 5.722], [8.233, 0.871, 7.7], [0.058, 4.29, 5.332], [7.357, 10.102, 9.916], [2.797, 2.145, 12.825], [3.848, 7.883, 9.316], [1.112, 4.947, 7.7], [1.286, 8.006, 6.053], [9.599, 1.861, 10.146], [3.861, 2.154, 10.384], [4.82, 10.1, 6.088], [6.773, 6.34, 7.485], [8.304, 3.707, 11.761], [10.391, 7.652, 9.869], [9.26, 3.594, 6.001], [5.319, 1.043, 6.577], [2.787, 2.911, 9.416], [0.865, 8.368, 12.235], [4.082, 1.715, 11.932], [9.29, 6.03, 7.683], [9.034, 8.709, 5.974], [0.013, 8.662, 5.324], [8.076, 6.075, 6.602], [2.578, 8.879, 5.664], [1.52, 6.485, 5.575], [8.101, 0.973, 6.077], [4.187, 10.598, 11.926], [1.095, 7.44, 10.948], [9.867, 8.521, 12.909], [4.333, 4.226, 14.474], [3.565, 8.89, 8.093], [4.25, 2.17, 6.181], [2.163, 5.631, 15.76], [7.895, 1.113, 12.026], [7.306, 5.229, 23.62], [0.46, 8.995, 18.119], [4.594, 5.466, 23.72], [4.81, 8.691, 20.006], [3.566, 9.418, 18.69], [4.17, 1.317, 15.262], [0.495, 1.63, 18.278], [4.71, 1.564, 23.759], [8.618, 0.115, 23.762], [3.109, 1.706, 18.795], [2.615, 3.934, 20.387], [9.164, 2.101, 19.672], [5.457, 0.342, 20.354], [7.375, 7.157, 22.933], [1.812, 3.422, 22.151], [5.672, 7.179, 24.153], [0.392, 3.347, 23.739], [8.836, 7.262, 19.237], [10.042, 9.319, 14.267], [1.883, -0.056, 18.466], [5.893, 0.956, 17.672], [10.662, 1.761, 16.088], [8.632, 1.211, 21.424], [10.133, 6.874, 16.15], [9.968, 8.937, 23.555], [0.489, 5.191, 18.094], [4.193, 5.252, 20.046], [10.341, 4.829, 14.263], [4.11, 5.25, 16.317], [8.434, 7.915, 24.326], [8.721, 6.039, 21.789], [9.584, 4.966, 23.314], [6.101, 1.813, 22.326], [1.647, 3.476, 18.57], [3.124, 1.973, 22.678], [5.304, 5.253, 21.905], [1.209, 10.078, 20.313], [2.74, 4.879, 23.157], [3.388, -0.144, 23.919], [8.893, 8.87, 21.844], [6.796, 3.735, 22.172], [5.372, 3.318, 19.913], [3.728, 9.378, 21.609], [8.112, 3.717, 20.593], [10.667, 6.626, 23.799], [4.583, 8.793, 23.389], [10.629, 8.793, 16.1], [7.645, -0.09, 17.659], [5.041, 3.514, 24.234], [5.902, -0.126, 23.88], [8.429, 3.153, 23.218], [5.612, 6.685, 16.758], [3.229, 6.757, 20.831], [9.767, 5.509, 20.048], [2.018, 8.335, 15.539], [9.795, 1.658, 23.096], [0.496, 7.072, 20.534], [0.616, 0.209, 23.707], [6.566, 8.999, 18.897], [7.095, 7.135, 18.235], [7.238, -0.027, 22.254], [10.079, 8.765, 20.004], [9.003, 7.178, 13.163], [3.287, 7.207, 23.615], [2.097, 0.077, 22.186], [5.526, 6.748, 19.461], [1.704, 6.684, 22.408], [6.208, 8.628, 21.986], [0.749, 1.72, 21.627], [0.441, 4.967, 21.776], [1.246, 8.653, 22.522], [10.503, 3.561, 19.77], [3.058, 9.906, 14.827], [0.54, 1.62, 14.082], [1.058, 5.966, 11.624], [9.498, 3.492, 16.337], [5.326, 2.344, 12.769], [4.264, 6.733, 14.791], [7.597, 3.764, 16.743], [4.21, 5.986, 12.951], [7.551, 8.502, 16.628], [8.489, 5.142, 13.425], [5.357, 2.586, 14.738], [4.893, 9.312, 15.527], [7.134, 2.355, 15.238], [6.151, 7.763, 15.115], [4.984, 1.653, 19.152], [1.531, 3.269, 16.515], [8.838, -0.069, 19.239], [6.129, 6.093, 12.863], [7.557, 5.182, 15.325], [4.112, 8.174, 12.78], [9.35, 0.2, 16.466], [0.423, 5.132, 16.108], [1.702, 0.229, 16.312], [7.999, 2.262, 18.082], [3.42, 4.849, 18.152], [5.527, 3.73, 16.582]]}, "run_times": ["melt and quench of 2 cells with the learned potential PET-MAD, 64 runs (170 atoms): 2,126 to 9,686 s each on 4 vCPUs (AMD EPYC, Intel Xeon).", "r²SCAN relaxation, 126 runs (170 atoms): 477 to 2,727 s each on 16 vCPUs (AMD EPYC, Intel Xeon).", "HSE06 single point, 4 runs (170 atoms): 732 to 1,342 s each on 16 vCPUs (AMD EPYC, Intel Xeon)."]}